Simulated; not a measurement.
{"step": "Mo((CH3)3CNH)((CH3)3CN)N* → Mo((CH3)3CN)2N* + H*", "face": "β-Mo₂N(001)", "about": "Part of a network of reactions for the thermal atomic layer deposition of Mo2N on itself. The slab was cut from the crystal at rev-vdW-DF2's lattice (a = 4.244, c = 7.987 Å), and is 10.3 Å thick, with its lowest 67% of atoms held and Mo and N outermost. In rev-vdW-DF2 it had the lowest surface energy of 12 endings with the film's own formula, of 8 low-index faces that aren't polar, each in its smallest cell. In rev-vdW-DF2's tests of this slab with Cl, CO and an adatom, a finer k-mesh than the energies' moved an energy of adsorption by up to 0.03 eV (1.3%), a wider cell (where the site was the same) by 0.01 eV (0.4%), and more held layers by 0.01 eV (0.6%), where the percentages are of those energies' mean size. In rev-vdW-DF2 3.5% of the bulk crystal's phonon modes are imaginary, down to 125i cm⁻¹, so it may distort, though this slab didn't. By that functional's static energies this ending would take up more N wherever the film is stable, so a lone fragment here binds to a face that would probably be partly covered. Vibrations are taken on a rigid slab, so by the reduced mass the stretch of a bond to one of its N, other than H's, can be a quarter or more too low. The film is taken to be this form of the crystal, though it may grow in another, or be amorphous.", "method": "Plane-wave PAW DFT in our DFT code. rev-vdW-DF2 made the structures and vibrations, from starts that learned potentials proposed, and r²SCAN+rVV10, optB88-vdW and RPBE are single points on those structures. optB88-vdW is close kin to rev-vdW-DF2, so their agreement shows little, and RPBE has no dispersion, so it binds large fragments too weakly. A star marks what is adsorbed. Each fragment is alone in its cell on a clean face, where a film that grows is crowded and rough. Energies are electronic, with no zero-point energy unless they say so. The slab is Mo108N54, with its lowest 108 atoms held, in a cell of 1.62 nm² by 27.5 Å, with a dipole correction. Its k-mesh is 2×2 shifted for structures and 2×2 shifted for energies, which are extrapolated from a Gaussian smearing of 0.2 eV. Each energy had a search for lower electronic states. rev-vdW-DF2's also tested for a magnet, and the other methods have spin only where it found one. Wavenumbers are with the slab held still, so by the reduced mass the stretch of a bond to one of its atoms is too low, by up to about half where that atom is much the lighter. Reactants and products are each at their lowest found, and apart, from runs that aren't among those timed here. Atoms count as bonded within 1.22 times the sum of their covalent radii plus 0.1 Å, and hollows of different stacking aren't told apart.", "search": "The learned potential PET-MAD began 18 scans and 40 guesses with the bonds half made, and refined the lowest, which it also tried at 24 other places. Another learned potential climbed from 32 copies of the lowest tops. A second search began from a low pose of Mo((CH3)3CNH)((CH3)3CN)N* that DFT had relaxed, and DFT also tried pulling that apart. DFT tried 3 of the lowest paths, and a lower one may exist. Moves between sites and conformers are taken to be faster than the step. One calculator jumped between all these structures, which is the likely cause of any warning on its trajectory's energy.", "known_errors": ["Against 15 barriers of small molecules on Ru, Rh, Ir and NiAl, derived from measurements (three are those of functionals that match molecular beams, one of them RPBE), the mean absolute error was 0.41 eV (46% of the mean size) in rev-vdW-DF2, 0.50 (55%) in r²SCAN+rVV10, 0.35 (39%) in optB88-vdW and 0.16 (18%) in RPBE. On average rev-vdW-DF2 put the 7 from the gas 0.56 eV (77%) too low, the 5 splittings on the surface 0.29 eV (31%) too low and the 3 recombinations 0.28 eV (22%) too high. In rev-vdW-DF2, 29 differences between them of over 0.2 eV (0.87 on average) were 58% off, and 86% had the right sign. So rev-vdW-DF2 missed our pass mark (0.2 eV and 25%, with differences under 50% off and 85% right in sign). RPBE met it. Trends between faces are barely tested. No measured case had a halogen, a precursor or a large ligand, or was on Mo or a silicide.", "In all 26 whole reactions that were checked against tabulated enthalpies (of metal halides, carbonyls and RuO₄), all four methods put the way from the gaseous precursor to the film too far uphill, by a mean 1.6 to 1.9 eV a molecule (47% to 57% of the mean size). Their spread doesn't show this error, and how it's shared among the steps is unknown.", "A random 162 steps were searched again on PET-MAD alone, about three times as hard and from another seed. In rev-vdW-DF2 its top was over 0.1 eV lower (about 14% of a typical barrier) in 24, and that much higher in 11. Only 10 of the lower ones were converged saddles that lead to the products, and those were at most 0.5 eV lower.", "As a test of the program alone, VASP made r²SCAN+rVV10 single points on the same structures for 1099 steps of smaller fragments without spin. Its barriers differed from our DFT code's by a mean 0.004 eV (0.6% of their mean size), and by at most 0.03."], "outcome": "The top is a saddle that was converged on DFT's forces, with a negative curvature along its mode. DFT relaxations from its two sides gave the structures before and after it. Those could stop at 0.05 eV/Å, so either may be a shelf and no true minimum.", "top_above_the_reactants_eV": {"rev-vdW-DF2": 1.21, "r²SCAN+rVV10": 1.25, "optB88-vdW": 1.29, "RPBE": 1.42, "range": "0.21 eV, 16% of their mean size (0.08 eV without RPBE)"}, "reaction_energy_eV": {"rev-vdW-DF2": 0.06, "r²SCAN+rVV10": 0.04, "optB88-vdW": 0.15, "RPBE": 0.28, "range": "0.24 eV, 181% of their mean size (0.11 eV without RPBE)", "signs": "agree"}, "rates": {"about": "By transition-state theory, at kT/h over the highest in free energy of the top and the two sides, with no tunnelling, diffusion or count of equivalent paths. Where two fragments meet, a constant is per site, and is to be multiplied by both coverages. The adsorbate's atoms vibrate harmonically on a rigid slab, with imaginary modes and those under 50 cm⁻¹ raised to that, which understates the entropy of what is loosely bound.", "°C": [200, 300, 400], "forward": {"rev-vdW-DF2_zero_point_change_to_the_top_eV": -0.2, "rev-vdW-DF2_prefactor_over_the_top_at_300_°C_per_s": "1.4e+13", "log10_rate_constant_per_s": {"rev-vdW-DF2": [2.4, 4.3, 5.7], "r²SCAN+rVV10": [1.9, 4.0, 5.4], "optB88-vdW": [1.4, 3.6, 5.1], "RPBE": [0.1, 2.4, 4.1], "range": [2.3, 1.9, 1.6], "range_without_RPBE": [1.0, 0.7, 0.6]}}, "backward": {"rev-vdW-DF2_zero_point_change_to_the_top_eV": 0.0, "rev-vdW-DF2_prefactor_over_the_top_at_300_°C_per_s": "1.9e+13", "log10_rate_constant_per_s": {"rev-vdW-DF2": [1.0, 3.2, 4.7], "r²SCAN+rVV10": [0.4, 2.6, 4.3], "optB88-vdW": [1.0, 3.2, 4.7], "RPBE": [1.1, 3.3, 4.8], "range": [0.7, 0.7, 0.5], "range_without_RPBE": [0.6, 0.6, 0.4]}}}, "in_rev-vdW-DF2": {"apart": {"Mo((CH3)3CNH)((CH3)3CN)N*": "Mo to 4 Mo; N to 1 Mo (×3)", "Mo((CH3)3CN)2N*": "Mo to 4 Mo and 1 N; N to 1 Mo (×2); N to 2 Mo", "H*": "H to 4 Mo"}, "along_the_path": {"before": {"eV_against_the_top_on_the_structures_mesh": -0.84, "parting_N15–H16_Å": 1.03, "bonded": "Mo to 4 Mo; H to 1 Mo; N to 1 Mo (×2); N to 2 Mo"}, "top": {"eV_against_the_top_on_the_structures_mesh": 0.0, "parting_N15–H16_Å": 1.45, "bonded": "Mo to 4 Mo; N to 1 Mo (×2); H to 1 Mo; N to 2 Mo"}, "after": {"eV_against_the_top_on_the_structures_mesh": -1.0, "parting_N15–H16_Å": 2.73, "bonded": "Mo to 4 Mo; N to 1 Mo (×2); H to 4 Mo; N to 2 Mo"}}, "at_the_top": {"bonds_to_the_slab_Å": {"Mo1–Mo(s)": [2.62, 2.64, 3.15, 3.27], "N15–Mo(s)": [2.16], "H16–Mo(s)": [1.88], "N30–Mo(s)": [2.02], "N31–Mo(s)": [2.09, 2.12]}, "own_bonds_Å": {"C2–C6": 1.54, "C6–C7": 1.54, "C6–C11": 1.53, "Mo1–N15": 1.96, "C6–N15": 1.47, "C17–C21": 1.54, "C21–C22": 1.53, "C21–C26": 1.54, "Mo1–N30": 1.93, "C21–N30": 1.46, "Mo1–N31": 1.84}, "bader_charge_e": -1.46, "bader_charges_e": {"Mo1": 1.45, "C2": 0.01, "C6": 0.38, "C7": 0.01, "C11": -0.04, "N15": -1.11, "C17": 0.01, "C21": 0.39, "C22": 0.0, "C26": 0.01, "N30": -1.17, "N31": -1.22}, "work_function_eV": {"clean": 4.16, "with_it": 3.5}, "d_band_centre_of_the_bonded_atoms_when_clean_eV": -0.31, "largest_move_of_a_slab_atom_Å": 0.23, "wavenumbers_cm-1": "1221i 44 49 60 73 78 97 127 147 170 184 199 206 222 237 242 269 276 283 293 302 319 342 351 354 382 388 411 464 482 494 504 586 612 672 741 773 778 870 878 889 894 915 928 961 979 986 1007 1007 1012 1148 1156 1189 1190 1192 1199 1285 1288 1324 1338 1351 1360 1402 1409 1413 1419 1423 1425 1432 1434 1438 1441 1443 1452 1484 2760 2800 2874 2917 2919 2922 2937 2961 2966 2982 2983 2986 2988 3001 3002 3004 3007 3015", "structure_Å": "Mo1 0.00 0.00 1.78; C2 -1.72 -1.56 4.10; H3 -1.05 -2.33 3.68; H4 -2.25 -1.99 4.96; H5 -1.10 -0.73 4.48; C6 -2.70 -1.05 3.04; C7 -3.64 0.01 3.65; H8 -4.23 -0.41 4.47; H9 -3.05 0.86 4.03; H10 -4.33 0.39 2.88; C11 -3.53 -2.24 2.54; H12 -2.88 -3.01 2.08; H13 -4.31 -1.87 1.83; H14 -4.09 -2.74 3.35; N15 -1.90 -0.44 1.96; H16 -2.93 0.14 1.12; C17 -0.26 3.82 3.11; H18 -0.05 4.53 3.92; H19 -0.37 4.38 2.17; H20 -1.22 3.32 3.32; C21 0.86 2.78 2.97; C22 2.19 3.48 2.68; H23 2.51 4.14 3.50; H24 2.06 4.16 1.80; H25 2.99 2.75 2.49; C26 1.00 1.98 4.28; H27 1.23 2.64 5.13; H28 0.05 1.47 4.51; H29 1.79 1.23 4.19; N30 0.54 1.85 1.89; N31 1.32 -1.21 1.36; Mo(s) -1.71 -0.44 -0.19; Mo(s) 2.53 -0.50 -0.23; Mo(s) 0.57 -2.42 -0.17; Mo(s) 0.57 1.72 -0.13"}}, "notes": ["Whatever has over nine atoms other than H is in a wider cell than the rest. Each energy is taken against its own cell's clean slab."], "doubts": ["Some of these results are doubtful; see the notes after them."], "notes_on_the_results": {"doubts": ["Mo((CH3)3CN)2N* had the program's warning on its electronic state: density in vacuum.", "The top had the program's warning on its electronic state: density in vacuum."]}, "run_times": ["a search for a fragment's poses with the learned potential PET-MAD (193 atoms): 1,756 s on 16 vCPUs (AMD EPYC).", "a search for a step's saddles with the learned potential PET-MAD, 2 runs (193 atoms): 2,284 to 2,372 s each on 16 vCPUs (AMD EPYC).", "rev-vdW-DF2 search for a saddle and its ends in our DFT code, with the learned potential PET-MAD choosing the steps, 3 runs (193 atoms): 2,332 to 12,444 s each on 16 vCPUs (AMD EPYC, Intel Xeon).", "rev-vdW-DF2 relaxation of a slab in our DFT code (162 atoms): 446 s on 16 vCPUs (Intel Xeon).", "rev-vdW-DF2 single point on a slab in our DFT code, with a search for lower electronic states, 3 runs (162 to 193 atoms): 73 to 807 s each on 16 vCPUs (AMD EPYC, Intel Xeon).", "r²SCAN+rVV10 single point on a slab in our DFT code, with a search for lower electronic states, 2 runs (162 to 193 atoms): 229 to 1,055 s each on 16 vCPUs (AMD EPYC, Intel Xeon).", "optB88-vdW single point on a slab in our DFT code, with a search for lower electronic states, 2 runs (162 to 193 atoms): 88 to 237 s each on 16 vCPUs (Intel Xeon).", "RPBE single point on a slab in our DFT code, with a search for lower electronic states, 2 runs (162 to 193 atoms): 68 to 161 s each on 16 vCPUs (AMD EPYC, Intel Xeon).", "searches for saddles and their ends with a learned potential, and not DFT (193 atoms): 26 s on one shared H100.", "rev-vdW-DF2 force constants of an adsorbate by finite differences in our DFT code, 6 runs (193 atoms): 2,021 to 6,190 s each on 16 vCPUs (AMD EPYC, Intel Xeon)."]}